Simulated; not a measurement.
{"series": "Ge in place of In at the dislocations of InP", "what_changes": "the dislocation", "about": "These values are gathered from the members' own records, and the series may have further members that aren't given here. A pair of members is compared in the methods that have both. The methods disagree on it if two put it in opposite orders, each by more than any stated margin, and it's otherwise too close to tell if one is within that margin. Signs are counted likewise. A percentage is null where the mean size is within the margin. Agreement between methods doesn't show that they're right.", "quantities": [{"quantity": "the binding energy at the best place found, with the Fermi level at mid-gap unless a note says otherwise, in eV (positive for attraction)", "methods_and_checks": ["Plane-wave PAW DFT, on periodic arrays of dislocations 1 to 4 nm apart. r²SCAN relaxed the structures, and the other methods are single points. This kind of calculation missed its small check against measurements. In Si, r²SCAN binds neutral O 44% and neutral B 90% more strongly than measured, and neutral Au 53% more weakly, though measurements average over sites. A weaker check of sites, mostly against images of nitride alloys, passed with 9 of 10: in eight cases in GaN, AlN and diamond (four from one experiment) r²SCAN puts the solute on the observed side of the core, as its size alone would, and in GaN it picks the dislocation that gathers more Al, but not the one that gathers more Mg. Binding energies in other hosts, and the charge levels, are unchecked."], "members": [{"member": "30° Shockley partial (In core)", "note": "Its charge is +1 at the core and +1 in the perfect crystal. Its Fermi level is 65% of the way up the gap. Its record lists doubts.", "r²SCAN": 0.93, "HSE06": 0.94, "dielectric-dependent r²SCAN hybrid": 0.96}, {"member": "30° Shockley partial (P core)", "note": "Its charge is +1 at the core and +1 in the perfect crystal. Its record lists doubts."}, {"member": "90° Shockley partial (In core; double period)", "note": "Its charge is +1 at the core and +1 in the perfect crystal. Its Fermi level is 64% of the way up the gap. Its record lists doubts.", "r²SCAN": 0.91, "HSE06": 0.93, "dielectric-dependent r²SCAN hybrid": 0.95}, {"member": "90° Shockley partial (P core; double period)", "note": "Its charge is +1 at the core and +1 in the perfect crystal. Its record lists doubts."}, {"member": "perfect 60° dislocation (In core)", "note": "Its charge is +1 at the core and +1 in the perfect crystal. Its record lists doubts.", "r²SCAN": 0.5, "HSE06": 0.51, "dielectric-dependent r²SCAN hybrid": 0.51}, {"member": "perfect 60° dislocation (P core)", "note": "Its charge is +1 at the core and +1 in the perfect crystal. Its Fermi level is 63% of the way up the gap. Its record lists doubts.", "r²SCAN": 0.71, "HSE06": 0.75, "dielectric-dependent r²SCAN hybrid": 0.75}, {"member": "Lomer edge dislocation (In core)", "note": "Its charge is +1 at the core and +1 in the perfect crystal. Its record lists doubts.", "r²SCAN": 1.25, "HSE06": 1.29, "dielectric-dependent r²SCAN hybrid": 1.3}, {"member": "Lomer edge dislocation (P core)", "note": "Its charge is +1 at the core and +1 in the perfect crystal. Its record lists doubts.", "r²SCAN": 0.6}, {"member": "perfect screw dislocation (glide set)", "note": "Its charge is +1 at the core and +1 in the perfect crystal.", "r²SCAN": 0.31, "HSE06": 0.31, "dielectric-dependent r²SCAN hybrid": 0.33}]}]}